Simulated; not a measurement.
{"formula": "Ca2Ni3PtSb4", "space_group": "P-4m2", "property": "Bader charges", "method": {"name": "r²SCAN, with Bader's analysis of the density", "program": "our DFT code", "known_error": "In our tests on over 100 crystals, our DFT code's and VASP's mean charges of an element differed by 0.01 e in the median, and by about 0.3 e at most, in perchlorates, where our DFT code's match a calculation with all the electrons."}, "notes": ["Sites are numbered by element in the order of the structure's list, and are given only where an element's atoms differ by 0.05 e or more.", "A Bader charge is not an oxidation state: in a salt it's usually smaller, and in an alloy it also counts how the atoms share the space.", "Our own script averages the atoms' charges, and gives any maximum of the density on a bond between two like atoms of a non-metal or metalloid to those atoms.", "Electrons between the atoms, as in an electride, count as an atom's unless the density has a maximum there.", "The values leave out spin–orbit coupling."], "values": {"mean_charges_e": {"Ca": 1.44, "Ni": -0.36, "Pt": -1.09, "Sb": -0.17}, "charges_of_unlike_sites_e": {"Ni1": -0.17, "Ni2": -0.46}, "mean_basin_volumes_Å3": {"Ca": 14.3, "Ni": 16.2, "Pt": 24.6, "Sb": 25.5}}, "structure": {"cell": {"a": 4.465, "c": 10.216}, "sites": [["Ca", "2g", 0, 0.5, 0.241], ["Ni", "1a", 0, 0, 0], ["Ni", "2g", 0, 0.5, 0.6209], ["Pt", "1b", 0.5, 0.5, 0], ["Sb", "1c", 0.5, 0.5, 0.5], ["Sb", "1d", 0, 0, 0.5], ["Sb", "2g", 0, 0.5, 0.8629]], "relaxed_in": "r²SCAN", "starting_structure": "a calculated one from the Alexandria database"}, "ground_state": {"method": "r²SCAN", "program": "our DFT code", "energy_above_hull_meV_per_atom": 58, "magnetic_order": "none"}, "run_times": {"this_property": ["Our DFT code, r²SCAN single point with Bader charges (10 atoms, 432 k-points): 51 s on 4 vCPUs (AMD EPYC)."]}}